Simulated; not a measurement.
{"step": "NH3* + Br* → NH2* + HBr*", "face": "ZrSi₂(021)", "about": "Part of a network of reactions for the thermal atomic layer deposition of ZrSi2 on itself. The slab was cut from the crystal at rev-vdW-DF2's lattice (a = 3.698, b = 14.789, c = 3.674 Å), and is 8.9 Å thick, with its lowest 56% of atoms held and Si outermost. In rev-vdW-DF2 it had the lowest surface energy, by only 2.8%, of 36 endings of 9 low-index faces that aren't polar, each in its smallest cell, at chemical potentials midway between those of the film's equilibria with its two neighbouring solids. In rev-vdW-DF2's tests of this slab with Cl, CO and an adatom, a finer k-mesh than the energies' moved an energy of adsorption by up to 0.02 eV (1.3%), a wider cell (where the site was the same) by 0.03 eV (2.3%), and more held layers by 0.10 eV (7.1%), where the percentages are of those energies' mean size. By rev-vdW-DF2's static energies this ending would take up more Si even at the film's Si-poor limit, so a lone fragment here binds to a face that would probably be partly covered.", "method": "Plane-wave PAW DFT in our DFT code. rev-vdW-DF2 made the structures and vibrations, from starts that learned potentials proposed, and r²SCAN+rVV10, optB88-vdW and RPBE are single points on those structures. optB88-vdW is close kin to rev-vdW-DF2, so their agreement shows little, and RPBE has no dispersion, so it binds large fragments too weakly. A star marks what is adsorbed. Each fragment is alone in its cell on a clean face, where a film that grows is crowded and rough. Energies are electronic, with no zero-point energy unless they say so. The slab is Zr18Si36, with its lowest 30 atoms held, in a cell of 0.92 nm² by 25 Å, with a dipole correction. Its k-mesh is 2×2 shifted for structures and 3×3 for energies, which are extrapolated from a Gaussian smearing of 0.2 eV. Each energy had a search for lower electronic states. rev-vdW-DF2's also tested for a magnet, and the other methods have spin only where it found one. Wavenumbers are with the slab held still, so by the reduced mass the stretch of a bond to one of its atoms is too low, by up to about half where that atom is much the lighter. Reactants and products are each at their lowest found, and apart, from runs that aren't among those timed here. Atoms count as bonded within 1.22 times the sum of their covalent radii plus 0.1 Å, and hollows of different stacking aren't told apart.", "search": "The learned potential PET-MAD began 18 scans and 40 guesses with the bonds half made, and refined the lowest, which it also tried at 24 other places. Another learned potential climbed from 32 copies of the lowest tops. DFT tried 2 of the lowest paths, and a lower one may exist. Moves between sites and conformers are taken to be faster than the step. One calculator jumped between all these structures, which is the likely cause of any warning on its trajectory's energy.", "known_errors": ["Against 15 barriers of small molecules on Ru, Rh, Ir and NiAl, derived from measurements (three are those of functionals that match molecular beams, one of them RPBE), the mean absolute error was 0.41 eV (46% of the mean size) in rev-vdW-DF2, 0.50 (55%) in r²SCAN+rVV10, 0.35 (39%) in optB88-vdW and 0.16 (18%) in RPBE. On average rev-vdW-DF2 put the 7 from the gas 0.56 eV (77%) too low, the 5 splittings on the surface 0.29 eV (31%) too low and the 3 recombinations 0.28 eV (22%) too high. In rev-vdW-DF2, 29 differences between them of over 0.2 eV (0.87 on average) were 58% off, and 86% had the right sign. So rev-vdW-DF2 missed our pass mark (0.2 eV and 25%, with differences under 50% off and 85% right in sign). RPBE met it. Trends between faces are barely tested. No measured case had a halogen, a precursor or a large ligand, or was on Mo or a silicide.", "A random 162 steps were searched again on PET-MAD alone, about three times as hard and from another seed. In rev-vdW-DF2 its top was over 0.1 eV lower (about 14% of a typical barrier) in 24, and that much higher in 11. Only 10 of the lower ones were converged saddles that lead to the products, and those were at most 0.5 eV lower.", "As a test of the program alone, VASP made r²SCAN+rVV10 single points on the same structures for 1099 steps of smaller fragments without spin. Its barriers differed from our DFT code's by a mean 0.004 eV (0.6% of their mean size), and by at most 0.03."], "outcome": "The top is a saddle that was converged on DFT's forces, with a negative curvature along its mode. DFT relaxations from its two sides gave the structures before and after it. Those could stop at 0.05 eV/Å, so either may be a shelf and no true minimum.", "top_above_the_reactants_eV": {"rev-vdW-DF2": 1.34, "r²SCAN+rVV10": 1.39, "optB88-vdW": 1.35, "RPBE": 1.43, "range": "0.09 eV, 7% of their mean size (0.05 eV without RPBE)"}, "reaction_energy_eV": {"rev-vdW-DF2": 0.95, "r²SCAN+rVV10": 1.01, "optB88-vdW": 0.94, "RPBE": 0.97, "range": "0.07 eV, 7% of their mean size (0.07 eV without RPBE)", "signs": "agree"}, "rates": {"about": "By transition-state theory, at kT/h over the highest in free energy of the top and the two sides, with no tunnelling, diffusion or count of equivalent paths. Where two fragments meet, a constant is per site, and is to be multiplied by both coverages. The adsorbate's atoms vibrate harmonically on a rigid slab, with imaginary modes and those under 50 cm⁻¹ raised to that, which understates the entropy of what is loosely bound.", "°C": [200, 300, 400], "forward": {"rev-vdW-DF2_zero_point_change_to_the_top_eV": -0.17, "rev-vdW-DF2_prefactor_over_the_top_at_300_°C_per_s": "3.7e+12", "log10_rate_constant_per_s": {"rev-vdW-DF2": [0.1, 2.3, 3.9], "r²SCAN+rVV10": [-0.4, 1.9, 3.5], "optB88-vdW": [0.0, 2.2, 3.8], "RPBE": [-0.9, 1.5, 3.2], "range": [1.0, 0.8, 0.7], "range_without_RPBE": [0.5, 0.4, 0.4]}}, "backward": {"rev-vdW-DF2_zero_point_change_to_the_top_eV": -0.03, "rev-vdW-DF2_prefactor_over_the_top_at_300_°C_per_s": "3.1e+12", "log10_rate_constant_per_s": {"rev-vdW-DF2": [8.6, 9.3, 9.8], "r²SCAN+rVV10": [8.8, 9.4, 9.9], "optB88-vdW": [8.5, 9.2, 9.7], "RPBE": [7.9, 8.7, 9.3], "range": [0.9, 0.7, 0.6], "range_without_RPBE": [0.3, 0.2, 0.2]}}}, "in_rev-vdW-DF2": {"apart": {"NH3*": "N to 1 Zr", "Br*": "Br to 1 Si and 1 Zr", "HBr*": "Br to 1 Zr", "NH2*": "N to 1 Si and 1 Zr"}, "along_the_path": {"before": {"eV_against_the_top_on_the_structures_mesh": -0.65, "parting_N1–H2_Å": 1.03, "forming_H2–Br5_Å": 2.88, "bonded": "N to 1 Si; Br to 1 Si and 1 Zr"}, "top": {"eV_against_the_top_on_the_structures_mesh": 0.0, "parting_N1–H2_Å": 1.7, "forming_H2–Br5_Å": 1.53, "bonded": "N to 1 Si and 1 Zr; Br to 1 Zr"}, "after": {"eV_against_the_top_on_the_structures_mesh": -0.26, "parting_N1–H2_Å": 4.41, "forming_H2–Br5_Å": 1.45, "bonded": "N to 1 Si and 1 Zr"}}, "at_the_top": {"bonds_to_the_slab_Å": {"N1–Si(s)": [1.84], "N1–Zr(s)": [2.62], "Br5–Zr(s)": [3.13]}, "own_bonds_Å": {"N1–H3": 1.03, "N1–H4": 1.02, "H2–Br5": 1.53}, "bader_charge_e": -0.75, "bader_charges_e": {"N1": -1.47, "H2": 0.25, "H3": 0.39, "H4": 0.4, "Br5": -0.32}, "work_function_eV": {"clean": 4.95, "with_it": 4.42}, "d_band_centre_of_the_bonded_atoms_when_clean_eV": 1.3, "largest_move_of_a_slab_atom_Å": 0.27, "wavenumbers_cm-1": "281i 54 63 86 162 439 500 551 713 735 869 1470 1555 3284 3433", "structure_Å": "N1 0.00 0.00 0.85; H2 1.49 -0.07 1.66; H3 -0.01 1.00 1.11; H4 -0.63 -0.56 1.44; Br5 3.00 -0.01 1.91; Zr(s) -1.45 0.86 -1.14; Si(s) 0.79 -0.69 -0.66; Zr(s) 3.52 -0.23 -1.17"}}, "run_times": ["a search for a fragment's poses with the learned potential PET-MAD (58 atoms): 94 s on 16 vCPUs (Intel Xeon).", "a search for a step's saddles with the learned potential PET-MAD (59 atoms): 357 s on 16 vCPUs (AMD EPYC).", "rev-vdW-DF2 search for a saddle and its ends in our DFT code, with the learned potential PET-MAD choosing the steps (59 atoms): 323 s on 16 vCPUs (AMD EPYC).", "rev-vdW-DF2 relaxation of a slab in our DFT code (54 atoms): 18 s on 16 vCPUs (AMD EPYC).", "rev-vdW-DF2 single point on a slab in our DFT code, with a search for lower electronic states, 3 runs (54 to 59 atoms): 11 to 252 s each on 16 vCPUs (AMD EPYC, Intel Xeon).", "r²SCAN+rVV10 single point on a slab in our DFT code, with a search for lower electronic states, 2 runs (54 to 59 atoms): 105 to 161 s each on 16 vCPUs (Intel Xeon).", "optB88-vdW single point on a slab in our DFT code, with a search for lower electronic states, 2 runs (54 to 59 atoms): 46 to 50 s each on 16 vCPUs (Intel Xeon).", "RPBE single point on a slab in our DFT code, with a search for lower electronic states, 2 runs (54 to 59 atoms): 16 s each on 16 vCPUs (AMD EPYC).", "searches for saddles and their ends with a learned potential, and not DFT (59 atoms): 17 s on one shared H100.", "rev-vdW-DF2 force constants of an adsorbate by finite differences in our DFT code (59 atoms): 453 s on 16 vCPUs (Intel Xeon)."]}